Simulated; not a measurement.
{"series": "The open step along [11-2] on N-ended TiN(111)", "what_changes": "the terraces' width", "about": "These values are gathered from the members' own records, and the series may have further members that aren't given here. A pair of members is compared in the methods that have both. The methods disagree on it if two put it in opposite orders, each by more than any stated margin, and it's otherwise too close to tell if one is within that margin. Signs are counted likewise. A percentage is null where the mean size is within the margin. Agreement between methods doesn't show that they're right.", "quantities": [{"quantity": "the step's energy, in meV/Å, with its lowest ending and the chemical potentials midway", "methods_and_checks": ["Single points in VASP on PBEsol's structures, each stretched to the method's own bulk lattice, at 0 K and with no reconstruction. The slabs are about 18 Å thick, with 0.3 eV of smearing. Only 2 endings were tried, and others can lie lower. The A step alone had one with a further row of N added to its terraces or taken from them, so its edge can be unlike the other steps'. The method missed our check against 13 measured step energies: r²SCAN+rVV10 was within 20% on Cu, Ag, Pt and Pb, but far off on TiN(111) and Nb(110). Its dipoles were 28% and 76% under two measured ones."], "members": [{"member": "4.5 Å, on (153)", "note": "The energy is negative in r²SCAN+rVV10, PBEsol, RPBE and LDA, by which the unreconstructed terrace may be unstable against forming steps.", "r²SCAN+rVV10": -96.8, "PBEsol": -222.0, "RPBE": -189.1, "LDA": -233.0}, {"member": "7.4 Å, on (375)", "note": "The energy is negative in r²SCAN+rVV10, PBEsol, RPBE and LDA, by which the unreconstructed terrace may be unstable against forming steps.", "r²SCAN+rVV10": -196.7, "PBEsol": -318.9, "RPBE": -277.7, "LDA": -333.0}, {"member": "8.9 Å, on (243)", "note": "Of the first ending: The single points leave forces of up to 0.36 eV/Å in RPBE, so relaxing further in that method would change the energy more than usual. The energy is negative in r²SCAN+rVV10, PBEsol, RPBE and LDA, by which the unreconstructed terrace may be unstable against forming steps.", "r²SCAN+rVV10": -214.1, "PBEsol": -336.9, "RPBE": -291.8, "LDA": -352.3}, {"member": "13.4 Å, on (7 11 9)", "note": "Of the first ending: The single points leave forces of up to 0.38 eV/Å in r²SCAN+rVV10 and 0.38 eV/Å in RPBE, so relaxing further in those methods would change the energy more than usual. The energy is negative in r²SCAN+rVV10, PBEsol, RPBE and LDA, by which the unreconstructed terrace may be unstable against forming steps.", "r²SCAN+rVV10": -250.3, "PBEsol": -373.7, "RPBE": -323.8, "LDA": -390.7}], "agreement": {"margin": 3.0, "all methods": {"on_each_member's_sign": {"agree": 4, "disagree": 0}, "on_each_pair's_order": {"agree": 6, "disagree": 0}}, "PBEsol against r²SCAN+rVV10": {"on_each_member's_sign": {"agree": 4, "disagree": 0}, "on_each_pair's_order": {"agree": 6, "disagree": 0}, "mean_difference": -123.0, "mean_absolute_difference_as_percent_of_the_mean_size": 65.1, "mean_absolute_difference_in_changes_between_members_as_percent_of_their_mean_size": 2.0}, "RPBE against r²SCAN+rVV10": {"on_each_member's_sign": {"agree": 4, "disagree": 0}, "on_each_pair's_order": {"agree": 6, "disagree": 0}, "mean_difference": -81.1, "mean_absolute_difference_as_percent_of_the_mean_size": 42.8, "mean_absolute_difference_in_changes_between_members_as_percent_of_their_mean_size": 12.5}, "LDA against r²SCAN+rVV10": {"on_each_member's_sign": {"agree": 4, "disagree": 0}, "on_each_pair's_order": {"agree": 6, "disagree": 0}, "mean_difference": -138.0, "mean_absolute_difference_as_percent_of_the_mean_size": 72.7, "mean_absolute_difference_in_changes_between_members_as_percent_of_their_mean_size": 3.0}}}, {"quantity": "the step's dipole, in debye for each period, with its lowest ending and the chemical potentials midway", "methods_and_checks": ["Single points in VASP on PBEsol's structures, each stretched to the method's own bulk lattice, at 0 K and with no reconstruction. The slabs are about 18 Å thick, with 0.3 eV of smearing. Only 2 endings were tried, and others can lie lower. The A step alone had one with a further row of N added to its terraces or taken from them, so its edge can be unlike the other steps'. The method missed our check against 13 measured step energies: r²SCAN+rVV10 was within 20% on Cu, Ag, Pt and Pb, but far off on TiN(111) and Nb(110). Its dipoles were 28% and 76% under two measured ones."], "members": [{"member": "4.5 Å, on (153)", "note": "The energy is negative in r²SCAN+rVV10, PBEsol, RPBE and LDA, by which the unreconstructed terrace may be unstable against forming steps.", "r²SCAN+rVV10": 2.382, "PBEsol": 2.224, "RPBE": 2.279, "LDA": 2.179}, {"member": "7.4 Å, on (375)", "note": "The energy is negative in r²SCAN+rVV10, PBEsol, RPBE and LDA, by which the unreconstructed terrace may be unstable against forming steps.", "PBEsol": 2.401, "RPBE": 2.452, "LDA": 2.36}, {"member": "8.9 Å, on (243)", "note": "Of the first ending: The single points leave forces of up to 0.36 eV/Å in RPBE, so relaxing further in that method would change the energy more than usual. The energy is negative in r²SCAN+rVV10, PBEsol, RPBE and LDA, by which the unreconstructed terrace may be unstable against forming steps.", "r²SCAN+rVV10": 2.671, "PBEsol": 2.465, "RPBE": 2.517, "LDA": 2.423}, {"member": "13.4 Å, on (7 11 9)", "note": "Of the first ending: The single points leave forces of up to 0.38 eV/Å in r²SCAN+rVV10 and 0.38 eV/Å in RPBE, so relaxing further in those methods would change the energy more than usual. The energy is negative in r²SCAN+rVV10, PBEsol, RPBE and LDA, by which the unreconstructed terrace may be unstable against forming steps.", "r²SCAN+rVV10": 2.759, "PBEsol": 2.528, "RPBE": 2.585, "LDA": 2.484}], "agreement": {"margin": 0.02, "all methods": {"on_each_member's_sign": {"agree": 4, "disagree": 0}, "on_each_pair's_order": {"agree": 6, "disagree": 0}}, "RPBE against PBEsol": {"on_each_member's_sign": {"agree": 4, "disagree": 0}, "on_each_pair's_order": {"agree": 6, "disagree": 0}, "mean_difference": 0.0537, "mean_absolute_difference_as_percent_of_the_mean_size": 2.2, "mean_absolute_difference_in_changes_between_members_as_percent_of_their_mean_size": 2.2}, "LDA against PBEsol": {"on_each_member's_sign": {"agree": 4, "disagree": 0}, "on_each_pair's_order": {"agree": 6, "disagree": 0}, "mean_difference": -0.043, "mean_absolute_difference_as_percent_of_the_mean_size": 1.8, "mean_absolute_difference_in_changes_between_members_as_percent_of_their_mean_size": 1.4}, "r²SCAN+rVV10 against PBEsol": {"on_each_member's_sign": {"agree": 3, "disagree": 0}, "on_each_pair's_order": {"agree": 3, "disagree": 0}, "mean_difference": 0.198, "mean_absolute_difference_as_percent_of_the_mean_size": 8.2, "mean_absolute_difference_in_changes_between_members_as_percent_of_their_mean_size": 24.0}}}]}